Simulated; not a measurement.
{"formula": "PbSe", "space_group": "Fm-3m", "property": "the elastic constants, and the bulk, shear and Young's moduli", "method": {"name": "small strains, starting from the crystal as relaxed in LAK", "program": "VASP 6.6.1", "run_in": "LAK", "as_run": ["VASP strained the relaxed crystal, in LAK."], "in_general": "The cell is strained slightly along each independent direction, its atoms are relaxed, and the elastic constants are read from the stresses, in the ground state's own method and magnetic order. The moduli are Hill's means for a dense polycrystal at 0 K. They say how a perfect crystal gives at first, and nothing of when it yields or breaks. Our DFT code, VASP or ABINIT gives the forces and stresses, and our own scripts fit the constants to them. Outside our DFT code they also relax the atoms, and they correct VASP's stress for its cutoff."}, "notes": ["VASP strained the relaxed crystal, in LAK."], "structure": {"cell": {"a": 6.328}, "sites": [["Pb", "4a", 0, 0, 0], ["Se", "4b", 0.5, 0.5, 0.5]], "relaxed_in": "LAK", "starting_structure": "a measured one from the Crystallography Open Database"}, "values": {"bulk_modulus_in_GPa": 45, "shear_modulus_in_GPa": 27, "Young's_modulus_in_GPa": 67}, "notes_on_the_results": {"notes": ["Elastic constants in GPa (atoms relaxed under strains of about 1%): C₁₁ = 106, C₁₂ = 15.4, C₄₄ = 18.6.", "A polycrystal, by Hill's mean: bulk modulus 45.5 GPa, shear modulus 26.7 GPa, Young's modulus 67.1 GPa, Poisson's ratio 0.25."]}, "run_times": {"this_calculation": ["The learned potential PET-OMat, finite-difference Hessian to precondition DFT's relaxation, 2 runs (2 atoms): 1 s each on 4 vCPUs (AMD EPYC).", "VASP, LAK relaxation in a fixed cell for the elastic constants, 2 runs (2 atoms, 7×7×7 k-mesh, 1 step): 49 to 52 s each on 4 vCPUs (AMD EPYC).", "Together these used 6.9 vCPU-minutes."]}}